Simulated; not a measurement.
{"formula": "YCu2ScO2Se2", "space_group": "P4mm", "property": "lattice thermal conductivity", "of": {"temperature_K": 300}, "method": {"name": "harmonic phonons by finite displacements in r²SCAN", "program": "Our DFT code for the forces and phonopy 4.13 for the interpolation, with our own scripts for the force constants and sums", "known_error": "In our tests of r²SCAN, 11 of 136 crystals with a measured structure had an imaginary mode, and in 7 crystals whose lowest mode was at 20i to 73i cm⁻¹, VASP's lay within 9 cm⁻¹ of it."}, "notes": ["The remaining notes are on the crystal's structure and ground state.", "r²SCAN puts Cu's and Ag's filled d levels too high, so such a compound's gap is typically 0.6 to 1.1 eV too narrow, and can close."], "structure": {"cell": {"a": 3.777, "c": 8.738}, "sites": [["Y", "1a", 0, 0, 0], ["Cu", "2c", 0.5, 0, 0.3764], ["Sc", "1b", 0.5, 0.5, 0.7583], ["O", "2c", 0.5, 0, 0.8634], ["Se", "1a", 0, 0, 0.5595], ["Se", "1b", 0.5, 0.5, 0.1841]], "relaxed_in": "r²SCAN", "starting_structure": "a calculated one from the Open Quantum Materials Database"}, "values": {"conductivity_W_per_m_K": null}, "ground_state": {"method": "r²SCAN", "program": "our DFT code", "energy_above_hull_meV_per_atom": 52, "magnetic_order": "none"}, "notes_on_the_results": {"notes": ["No conductivity was calculated, since the Boltzmann equation needs every phonon to be real.", "There are imaginary modes at 1 of the 8 wavevectors that were calculated. The lowest calculated mode is 14i cm⁻¹ at Z. It has 29% of its kinetic energy on Se, 23% on Cu, 22% on Y and 18% on Sc, and moves the atoms mostly perpendicular to c. Sc moves furthest. So the crystal would probably distort at 0 K, unless zero-point motion prevents it. Heat can make such a structure stable, which harmonic phonons can't show."]}, "run_times": {"this_property": ["Our DFT code, r²SCAN single point, 13 runs (8 atoms, 256 k-points): 24 to 50 s each on 4 vCPUs (AMD EPYC), summing to 8.8 min.", "Our DFT code, r²SCAN single point, 44 runs: from 17 s (16 atoms, 128 k-points) to 44 s (32 atoms, 64 k-points) on 16 vCPUs (AMD EPYC), summing to 19 min.", "Our DFT code, r²SCAN DFPT permittivity and Born charges with their ground state (8 atoms, 147 k-points, further k-points of its own for the field's response): 90 s on 4 vCPUs (AMD EPYC).", "phonopy, phonon spectrum and thermal properties from given force constants (8 atoms): 2 s on 4 vCPUs (AMD EPYC).", "phonopy, phonon density of states from given force constants (8 atoms): 2 s on 4 vCPUs (AMD EPYC).", "Together these used 5.8 vCPU-hours."]}}